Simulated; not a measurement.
{"formula": "Ce2S3", "space_group": "Pnma", "property": "a calculation that gave no result", "of": {"calculation": "small strains"}, "method": {"name": "small strains, for the crystal as relaxed in r²SCAN", "program": "The DFT code for the ground state"}, "notes": ["The remaining notes are on the crystal's structure and ground state.", "r²SCAN leaves the 4f electron of trivalent Ce at the Fermi level, which can make an insulator a metal. A partly filled 4f shell has several states in r²SCAN, and a calculation can end in one that is up to 0.1 eV per atom above the lowest.", "r²SCAN can give a metal moments that are too large, or that the real one lacks, and can choose the wrong order."], "caution": "The crystal's structure or ground state is in some doubt; see the notes after the results.", "structure": {"cell": {"a": 7.572, "b": 4.098, "c": 15.665}, "sites": [["Ce", "4c", 0.1375, 0.25, 0.2074], ["Ce", "4c", 0.2631, 0.25, 0.9577], ["S", "4c", 0.0123, 0.25, 0.392], ["S", "4c", 0.1507, 0.25, 0.7803], ["S", "4c", 0.3732, 0.25, 0.5682]], "relaxed_in": "r²SCAN", "starting_structure": "a measured one from the Crystallography Open Database"}, "ground_state": {"method": "r²SCAN", "program": "dft", "energy_above_hull_meV_per_atom": 0, "magnetic_order": "ferromagnetic", "kind_of_order_is_decided_in_this_method": false}, "notes_on_the_results": {"notes": ["A strained cell's electrons did not reach self-consistency.", "The remaining notes are on the crystal's structure and ground state.", "Learned potentials relaxed some other structures of this formula and put them higher, and DFT didn't calculate them, so one may still be lower.", "The magnetic order is undecided, since the lowest states are too close to rank with confidence.", "The ground state's bands, in r²SCAN, touch or overlap only slightly, and that functional can close a real gap."]}, "run_times": {"this_calculation": ["r²SCAN relaxation in a fixed cell for the elastic constants, with its SCF unconverged, 9 runs (20 atoms, 576 k-points, spin-polarised): 18 to 46 min each on 16 vCPUs (AMD EPYC), summing to 4.3 h.", "r²SCAN relaxation in a fixed cell for the elastic constants (20 atoms, 576 k-points, spin-polarised, 5 steps): 35 min on 16 vCPUs (AMD EPYC).", "Together these used 79 vCPU-hours."]}}